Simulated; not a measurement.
{"conductor": "Ni2Al3 (D513)", "space_group": "P-3m1 (164)", "shape": "a free-standing (11-20) film", "atoms_in_the_bare_cut's_repeat": "Al15Ni10", "nominal_thickness_nm_at_r²SCAN's_lattice": 1.0, "series": ["The (11-20) films of Ni2Al3 (D513)", "Conductors' bare films of about 1.15 nm in thickness"], "about": "The ballistic conductance counts the channels that are open along the current, with the atoms at rest. It's the most that this perfect periodic structure could pass, with ideal contacts, and isn't a resistivity: a real line conducts far less once it's longer than a mean free path, and roughness can scatter its surface's states most.", "method": "Plane-wave PAW DFT in VASP, in r²SCAN, PBEsol and RPBE, at 450 eV, with the datasets Al and Ni, about 15 Å of vacuum and no dipole correction. The structure is r²SCAN's, and in PBEsol and RPBE it's scaled evenly to that method's own bulk volume, without being relaxed again. The self-consistent run, which gives the work function, has a Gaussian smearing of 0.06 eV, and k-points that span 60 Å or more. In its fixed potential we took the bands and their slopes at 140 k-points in r²SCAN. Our own script then continued each level linearly across its cell of that mesh, found the chemical potential at 300 K, and averaged the number of open channels over the electrons' energies. The bulk's values are calculated likewise, along the same direction. The nominal thickness is that of a layer that holds the conductor's atoms at the bulk's mean volume for an atom. The excess energy is at 0 K, over as much of the bulk crystal as its atoms make. 1 fΩ m² is 10⁻¹⁵ Ω m², and one quantum is 77.5 µS.", "structure_found_by": "It's a flat cut through the crystal. It keeps r²SCAN's bulk lattice along its plane, in the shortest repeat. PBEsol relaxed all its atoms, both as cut and from a shaken start with no symmetry. The shaken one ended no lower, to within 8 meV, so r²SCAN then relaxed the other. Longer repeats and other packings weren't searched, so it needn't be the lowest form, and a real film might reconstruct or break up. r²SCAN's relaxation has 0.1 eV of smearing, and k-points that span 40 Å or more. With those it also tried a start with parallel moments and one with mixed signs. No moment of 0.1 μB stayed that lowers the cell by 3 meV, so the final runs start with no spin.", "tests": "Our sums gave free electrons' exact conductance within 1% in one, two and three dimensions, but they can miscount at a node or a small gap, usually upwards, unless the mesh there is very fine. Several metals' bulk conductances are within about 1% of those that a second code, our DFT code, gave by another method, and CoSi's and CuAl2's within 3%. A finer mesh moved most tested bulks' by at most about 1%. In seven films, of Cu, Ru, Mo, NiAl, MoP, CoSi and NbAs, a cutoff of 600 eV, 5 Å more vacuum, denser k-points or a finer mesh for the bands moved r²SCAN's conductance by at most 1.1%, its excess energy by 0.4% and its work function by 0.03 eV (0.7%). ", "lab_check": "The conductance hasn't been checked against measurements. The work functions missed our check, on 24 clean faces of ten elements, in films of 1.5 nm or more, against Derry, Kern and Worth's recommended values (as arXiv:1902.07811 quotes them). On average r²SCAN's were 0.28 eV (5.9%) off, PBEsol's 0.20 eV (4.2%) and RPBE's 0.41 eV (8.7%), mostly too low, where our mark was 5%. Their changes between faces were 38 to 43% off, against a mark of 35%, though about 89% had the right sign.", "results": {"r²SCAN": {"ballistic_conductance_along": {"[0001]": {"in_quanta_of_2e2_over_h_per_nm_of_width": 7.03, "per_area_of_the_cross_section_per_fOhm_m2": 0.544, "the_bulk's_per_fOhm_m2": 0.427, "over_the_bulk's": 1.27, "quanta_with_the_chemical_potential_shifted_by_eV": {"-0.2": 8.32, "-0.1": 7.73, "+0.1": 6.46, "+0.2": 6.49}, "conductivity_over_the_bulk's_if_all_states_had_one_lifetime": 1.03}, "[1-100]": {"in_quanta_of_2e2_over_h_per_nm_of_width": 7.45, "per_area_of_the_cross_section_per_fOhm_m2": 0.577, "the_bulk's_per_fOhm_m2": 0.575, "over_the_bulk's": 1.0, "quanta_with_the_chemical_potential_shifted_by_eV": {"-0.2": 8.25, "-0.1": 8.07, "+0.1": 6.54, "+0.2": 6.93}, "conductivity_over_the_bulk's_if_all_states_had_one_lifetime": 0.621}}, "density_of_states_at_the_chemical_potential_per_eV_and_atom_of_the_conductor": 0.352, "the_bulk's_density_of_states": 0.245, "work_function_eV": 4.83, "excess_energy_eV_per_atom": 0.315, "excess_energy_per_nominal_surface_J_m2": 1.87}, "PBEsol": {"lengths_scaled_by": 1.0001, "ballistic_conductance_along": {"[0001]": {"in_quanta_of_2e2_over_h_per_nm_of_width": 7.42, "per_area_of_the_cross_section_per_fOhm_m2": 0.575, "the_bulk's_per_fOhm_m2": 0.462, "over_the_bulk's": 1.24, "quanta_with_the_chemical_potential_shifted_by_eV": {"-0.2": 8.63, "-0.1": 7.98, "+0.1": 6.31, "+0.2": 6.48}, "conductivity_over_the_bulk's_if_all_states_had_one_lifetime": 0.962}, "[1-100]": {"in_quanta_of_2e2_over_h_per_nm_of_width": 7.74, "per_area_of_the_cross_section_per_fOhm_m2": 0.6, "the_bulk's_per_fOhm_m2": 0.605, "over_the_bulk's": 0.991, "quanta_with_the_chemical_potential_shifted_by_eV": {"-0.2": 8.71, "-0.1": 8.36, "+0.1": 6.78, "+0.2": 7.07}, "conductivity_over_the_bulk's_if_all_states_had_one_lifetime": 0.615}}, "density_of_states_at_the_chemical_potential_per_eV_and_atom_of_the_conductor": 0.412, "the_bulk's_density_of_states": 0.273, "work_function_eV": 4.8, "excess_energy_eV_per_atom": 0.316, "excess_energy_per_nominal_surface_J_m2": 1.88}, "RPBE": {"lengths_scaled_by": 1.017, "ballistic_conductance_along": {"[0001]": {"in_quanta_of_2e2_over_h_per_nm_of_width": 7.05, "per_area_of_the_cross_section_per_fOhm_m2": 0.537, "the_bulk's_per_fOhm_m2": 0.449, "over_the_bulk's": 1.2, "quanta_with_the_chemical_potential_shifted_by_eV": {"-0.2": 8.46, "-0.1": 7.85, "+0.1": 6.17, "+0.2": 6.48}, "conductivity_over_the_bulk's_if_all_states_had_one_lifetime": 0.939}, "[1-100]": {"in_quanta_of_2e2_over_h_per_nm_of_width": 7.35, "per_area_of_the_cross_section_per_fOhm_m2": 0.56, "the_bulk's_per_fOhm_m2": 0.584, "over_the_bulk's": 0.958, "quanta_with_the_chemical_potential_shifted_by_eV": {"-0.2": 8.54, "-0.1": 8.11, "+0.1": 6.51, "+0.2": 6.89}, "conductivity_over_the_bulk's_if_all_states_had_one_lifetime": 0.592}}, "density_of_states_at_the_chemical_potential_per_eV_and_atom_of_the_conductor": 0.417, "the_bulk's_density_of_states": 0.286, "work_function_eV": 4.6, "excess_energy_eV_per_atom": 0.264, "excess_energy_per_nominal_surface_J_m2": 1.52}}, "agreement_on_the_conductance_per_area": {"[0001]": {"range_across_methods_as_percent_of_their_mean": 7, "it_is": "above the bulk's in every method"}, "[1-100]": {"range_across_methods_as_percent_of_their_mean": 7, "it_is": "within 3% of the bulk's in at least one method"}}, "inside_the_film": {"about": "In r²SCAN. The shares of the conductance along [0001] weigh each state by its projections on the atoms' spheres, which favour d orbitals.", "layers": 5, "spacings_of_the_top_layers_in_the_bulk_and_here_A": [[2.0, 1.975], [2.0, 2.005], [2.0, 2.005]], "percent_of_the_conductance_by_layer_from_the_top": [["Al3Ni2", 23.7], ["Al3Ni2", 18.8], ["Al3Ni2", 15.0], ["Al3Ni2", 18.8], ["Al3Ni2", 23.7]]}, "structure_in_r²SCAN": {"repeat_A": [[4.8657, 0.0, 0.0], [0.0, 6.9292, 0.0]], "currents'_directions": {"[0001]": [1.0, 0.0, 0.0], "[1-100]": [0.0, 1.0, 0.0]}, "atoms_A": [["Ni", 4.176, 4.601, 7.563], ["Ni", 0.69, 2.328, 7.563], ["Al", 1.722, 4.585, 7.505], ["Al", 3.143, 2.345, 7.505], ["Al", 0.0, 0.0, 7.464], ["Ni", 4.144, 1.142, 9.515], ["Ni", 0.722, 5.787, 9.515], ["Al", 1.708, 1.156, 9.465], ["Al", 3.157, 5.774, 9.465], ["Al", 0.0, 3.465, 9.516], ["Ni", 4.149, 4.623, 11.5], ["Ni", 0.717, 2.306, 11.5], ["Al", 1.719, 4.628, 11.5], ["Al", 3.146, 2.301, 11.5], ["Al", 0.0, 0.0, 11.5], ["Ni", 4.144, 1.142, 13.485], ["Ni", 0.722, 5.787, 13.485], ["Al", 1.708, 1.156, 13.535], ["Al", 3.157, 5.774, 13.535], ["Al", 0.0, 3.465, 13.484], ["Ni", 4.176, 4.601, 15.437], ["Ni", 0.69, 2.328, 15.437], ["Al", 1.722, 4.585, 15.495], ["Al", 3.143, 2.345, 15.495], ["Al", 0.0, 0.0, 15.536]]}, "run_times": ["r²SCAN relaxation of a bulk crystal, in VASP, 2 runs (5 atoms): 68 to 247 s each on 16 vCPUs (AMD EPYC).", "r²SCAN bands of a bulk crystal, in VASP (5 atoms): 416 s on 32 vCPUs (AMD EPYC).", "PBEsol relaxation of a bulk crystal, in VASP, 2 runs (5 atoms): 26 to 65 s each on 16 vCPUs (Intel Xeon).", "PBEsol bands of a bulk crystal, in VASP (5 atoms): 139 s on 32 vCPUs (AMD EPYC).", "RPBE relaxation of a bulk crystal, in VASP, 2 runs (5 atoms): 31 to 54 s each on 16 vCPUs (AMD EPYC).", "RPBE bands of a bulk crystal, in VASP (5 atoms): 192 s on 32 vCPUs (AMD EPYC).", "PBEsol relaxation of a film, in VASP, 2 runs (25 atoms): 460 to 565 s each on 32 vCPUs (AMD EPYC).", "r²SCAN relaxation of a film, in VASP (25 atoms): 1,240 s on 32 vCPUs (Intel Xeon).", "r²SCAN single point of a film, in VASP, 2 runs (25 atoms): 1,131 to 1,493 s each on 32 vCPUs (AMD EPYC, Intel Xeon).", "r²SCAN bands of a film, in VASP (25 atoms): 4,283 s on 32 vCPUs (Intel Xeon).", "r²SCAN single point of a bulk crystal, in VASP (5 atoms): 814 s on 16 vCPUs (AMD EPYC).", "PBEsol bands of a film, in VASP (25 atoms): 1,428 s on 32 vCPUs (Intel Xeon).", "PBEsol single point of a bulk crystal, in VASP (5 atoms): 214 s on 16 vCPUs (AMD EPYC).", "RPBE bands of a film, in VASP (25 atoms): 1,310 s on 32 vCPUs (AMD EPYC).", "RPBE single point of a bulk crystal, in VASP (5 atoms): 335 s on 16 vCPUs (AMD EPYC)."]}